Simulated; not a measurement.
{"formula": "C14H10BrN3O3", "space_group": "P1", "property": "electric field gradients and quadrupole couplings", "method": {"name": "r²SCAN+rVV10", "program": "dft", "known_error": "In our tests on 74 crystals, 83 quadrupole couplings of various elements lay typically 10% from the measured ones, and within 25% four times in five, though small ones can be far off."}, "notes": ["The gradients are for atoms at rest. Vzz is the tensor's principal value of largest size. A coupling is the size of eQVzz/h, for the isotope's tabulated quadrupole moment Q (Stone, IAEA, INDC(NDS)-0833, 2021). A site's number counts its element's sites in the structure's order.", "Our tests had no ²H, and no ¹⁴N in a molecule. Where water or a CH₃, NH₃ or NH₄ group turns, a measured coupling is an average, and can be far smaller.", "The remaining notes are on the crystal's structure and ground state.", "In a crystal of molecules, the gap in r²SCAN+rVV10 was typically 35 to 45% narrower than by G₀W₀ in our tests."], "caution": "Some of these results are doubtful; see the notes after them.", "values": {"sites": {"C1": {"Vzz_1e21_V_per_m2": 3.27, "asymmetry": 0.08}, "C2": {"Vzz_1e21_V_per_m2": 3.26, "asymmetry": 0.6}, "C3": {"Vzz_1e21_V_per_m2": 3.37, "asymmetry": 0.11}, "C4": {"Vzz_1e21_V_per_m2": 2.82, "asymmetry": 0.27}, "C5": {"Vzz_1e21_V_per_m2": 3.65, "asymmetry": 0.04}, "C6": {"Vzz_1e21_V_per_m2": 2.6, "asymmetry": 0.25}, "C7": {"Vzz_1e21_V_per_m2": 2.96, "asymmetry": 0.1}, "C8": {"Vzz_1e21_V_per_m2": -3.66, "asymmetry": 0.49}, "C9": {"Vzz_1e21_V_per_m2": -2.83, "asymmetry": 0.84}, "C10": {"Vzz_1e21_V_per_m2": 2.5, "asymmetry": 0.39}, "C11": {"Vzz_1e21_V_per_m2": 3.45, "asymmetry": 0.3}, "C12": {"Vzz_1e21_V_per_m2": 2.63, "asymmetry": 0.3}, "C13": {"Vzz_1e21_V_per_m2": 1.98, "asymmetry": 0.67}, "C14": {"Vzz_1e21_V_per_m2": 2.61, "asymmetry": 0.26}, "H1": {"Vzz_1e21_V_per_m2": 2.84, "asymmetry": 0.04, "isotope": "2H", "quadrupole_coupling_size_MHz": 0.196, "highest_NQR_line_MHz": 0.149}, "H2": {"Vzz_1e21_V_per_m2": 2.87, "asymmetry": 0.06, "isotope": "2H", "quadrupole_coupling_size_MHz": 0.198, "highest_NQR_line_MHz": 0.152}, "H3": {"Vzz_1e21_V_per_m2": 2.86, "asymmetry": 0.05, "isotope": "2H", "quadrupole_coupling_size_MHz": 0.198, "highest_NQR_line_MHz": 0.151}, "H4": {"Vzz_1e21_V_per_m2": 2.87, "asymmetry": 0.05, "isotope": "2H", "quadrupole_coupling_size_MHz": 0.198, "highest_NQR_line_MHz": 0.151}, "H5": {"Vzz_1e21_V_per_m2": 2.79, "asymmetry": 0.07, "isotope": "2H", "quadrupole_coupling_size_MHz": 0.193, "highest_NQR_line_MHz": 0.148}, "H6": {"Vzz_1e21_V_per_m2": 2.6, "asymmetry": 0.09, "isotope": "2H", "quadrupole_coupling_size_MHz": 0.179, "highest_NQR_line_MHz": 0.139}, "H7": {"Vzz_1e21_V_per_m2": 2.9, "asymmetry": 0.08, "isotope": "2H", "quadrupole_coupling_size_MHz": 0.2, "highest_NQR_line_MHz": 0.154}, "H8": {"Vzz_1e21_V_per_m2": 2.83, "asymmetry": 0.22, "isotope": "2H", "quadrupole_coupling_size_MHz": 0.195, "highest_NQR_line_MHz": 0.157}, "H9": {"Vzz_1e21_V_per_m2": 2.9, "asymmetry": 0.04, "isotope": "2H", "quadrupole_coupling_size_MHz": 0.201, "highest_NQR_line_MHz": 0.152}, "H10": {"Vzz_1e21_V_per_m2": 2.82, "asymmetry": 0.06, "isotope": "2H", "quadrupole_coupling_size_MHz": 0.195, "highest_NQR_line_MHz": 0.149}, "O1": {"Vzz_1e21_V_per_m2": -15.3, "asymmetry": 0.31, "isotope": "17O", "quadrupole_coupling_size_MHz": 9.45, "highest_NQR_line_MHz": 2.78}, "O2": {"Vzz_1e21_V_per_m2": -22.1, "asymmetry": 0.68, "isotope": "17O", "quadrupole_coupling_size_MHz": 13.7, "highest_NQR_line_MHz": 3.82}, "O3": {"Vzz_1e21_V_per_m2": -22.3, "asymmetry": 0.66, "isotope": "17O", "quadrupole_coupling_size_MHz": 13.8, "highest_NQR_line_MHz": 3.86}, "N1": {"Vzz_1e21_V_per_m2": -2.27, "asymmetry": 0.18, "isotope": "14N", "quadrupole_coupling_size_MHz": 1.12, "highest_NQR_line_MHz": 0.891}, "N2": {"Vzz_1e21_V_per_m2": -7.7, "asymmetry": 0.8, "isotope": "14N", "quadrupole_coupling_size_MHz": 3.81, "highest_NQR_line_MHz": 3.62}, "N3": {"Vzz_1e21_V_per_m2": -11.0, "asymmetry": 0.26, "isotope": "14N", "quadrupole_coupling_size_MHz": 5.45, "highest_NQR_line_MHz": 4.45}, "Br": {"Vzz_1e21_V_per_m2": 73.9, "asymmetry": 0.12, "Vzz_axis": "towards a neighbouring C", "isotope": "79Br", "quadrupole_coupling_size_MHz": 552, "highest_NQR_line_MHz": 277}}}, "structure": {"cell": {"a": 4.822, "b": 6.566, "c": 10.397, "alpha": 94.95, "beta": 95.1, "gamma": 95.14}, "sites": [["C", "1a", 0, 0, 0], ["C", "1a", 0.0092, 0.2731, 0.1806], ["C", "1a", 0.0158, 0.2292, 0.6005], ["C", "1a", 0.0668, 0.9699, 0.4278], ["C", "1a", 0.1483, 0.1617, 0.4932], ["C", "1a", 0.5507, 0.7734, 0.0897], ["C", "1a", 0.6537, 0.9638, 0.1523], ["C", "1a", 0.6734, 0.701, 0.9812], ["C", "1a", 0.7262, 0.909, 0.5766], ["C", "1a", 0.7583, 0.6468, 0.3855], ["C", "1a", 0.8058, 0.1012, 0.6426], ["C", "1a", 0.8513, 0.8379, 0.4664], ["C", "1a", 0.8791, 0.078, 0.1087], ["C", "1a", 0.8962, 0.8118, 0.9346], ["H", "1a", 0.0781, 0.3801, 0.6506], ["H", "1a", 0.1614, 0.9191, 0.3414], ["H", "1a", 0.1773, 0.0878, 0.9675], ["H", "1a", 0.3123, 0.2617, 0.4596], ["H", "1a", 0.3805, 0.6817, 0.125], ["H", "1a", 0.5366, 0.591, 0.3743], ["H", "1a", 0.5612, 0.0211, 0.2378], ["H", "1a", 0.6211, 0.3507, 0.2286], ["H", "1a", 0.7032, 0.1467, 0.7272], ["H", "1a", 0.9909, 0.7519, 0.8503], ["O", "1a", 0.2609, 0.3272, 0.1827], ["O", "1a", 0.3764, 0.8586, 0.7121], ["O", "1a", 0.4741, 0.5968, 0.5894], ["N", "1a", 0.5103, 0.7798, 0.6294], ["N", "1a", 0.8338, 0.385, 0.246], ["N", "1a", 0.9394, 0.5544, 0.3251], ["Br", "1a", 0.5299, 0.4428, 0.8939]], "relaxed_in": "r²SCAN+rVV10", "starting_structure": "a measured one from the Crystallography Open Database"}, "ground_state": {"method": "r²SCAN+rVV10", "program": "dft", "energy_above_hull_meV_per_atom": 401, "magnetic_order": "none"}, "notes_on_the_results": {"notes": ["By Löwdin's projections, Br's p orbital along the axis of Vzz holds 1.20 electrons, and the two across it 1.94 each on average. These counts move charge from anions to cations, so they compare only between sites with like neighbours, and to about 0.03 electron. In our tests such counts followed large changes of a gradient, but not always those of about 10%.", "Where the asymmetry is near 1, Vzz's sign and axis say little.", "The remaining notes are on the crystal's structure and ground state.", "Its volume ends 7% smaller than in the measured structure from which it began. The calculation leaves out thermal and zero-point expansion."]}, "run_times": {"this_property": ["r²SCAN+rVV10 single point with electric field gradients (31 atoms, 120 k-points): 19 s on 16 vCPUs (AMD EPYC).", "r²SCAN+rVV10 single point (31 atoms, 120 k-points): 32 s on 16 vCPUs (AMD EPYC).", "Together these used 14 vCPU-minutes."]}}